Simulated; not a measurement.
{"formula": "C18H18N8NiO2", "space_group": "P-1", "property": "refractive index and optical absorption", "method": {"name": "r²SCAN+rVV10 by independent particles, moved to HSE06's gap, without excitons, local fields, phonons or spin–orbit coupling", "program": "dft", "known_error": "We have no test on magnets, and in our tests on 54 other crystals with direct gaps over 1.2 eV, it missed the refractive index measured below the gap by 3% on average."}, "notes": ["In a magnet one shift for all transitions is crude, and those within an ion's own shell, which colour many such crystals, are missing.", "The onsets share the error of HSE06's gap. In our tests on 44 magnetic insulators of 3d metals, HSE06 missed the measured gap, mostly an edge of absorption, by 0.7 eV on average, and was usually too wide.", "Coordinates of k are in the reciprocal axes of the conventional cell.", "The remaining notes are on the crystal's structure and ground state.", "Without a U, the gap in r²SCAN+rVV10 of a compound with moments on an open d shell can be several times too narrow.", "r²SCAN+rVV10 can choose the wrong magnetic order, or give one to a crystal that really has none."], "caution": "The crystal's structure or ground state is in some doubt; see the notes after the results.", "values": {"refractive_index_at_long_wavelengths": 1.72, "electronic_permittivity": 2.97, "refractive_index_at_589_nm": 1.75, "refractive_index_at_589_nm_by_polarisation": {"at 29° from c": 1.7, "at 20° from b": 1.73, "at 44° from a": 1.83}, "birefringence_at_long_wavelengths": 0.124, "birefringence_at_589_nm": 0.131, "abbe_number": 34, "onset_of_direct_absorption_at_1_per_μm_eV": 4.97, "onset_above_band_gap_eV": 0.6, "onset_of_direct_absorption_at_10_per_μm_eV": 5.4, "direct_absorption_at_589_nm_per_μm": 0, "efficiency_of_an_ideal_solar_cell_0.5_μm_thick_by_direct_absorption_percent": 0.0}, "structure": {"cell": {"a": 7.985, "b": 8.918, "c": 8.279, "alpha": 105.8, "beta": 105.05, "gamma": 116.96}, "sites": [["Ni", "1a", 0, 0, 0], ["C", "2i", 0.0915, 0.3723, 0.3148], ["C", "2i", 0.1036, 0.9134, 0.3378], ["C", "2i", 0.1125, 0.7157, 0.8555], ["C", "2i", 0.2746, 0.4181, 0.2718], ["C", "2i", 0.3287, 0.923, 0.5841], ["C", "2i", 0.3944, 0.5035, 0.8132], ["C", "2i", 0.3833, 0.3568, 0.6864], ["C", "2i", 0.4265, 0.3162, 0.1059], ["C", "2i", 0.4497, 0.6033, 0.3565], ["O", "2i", 0.1913, 0.9065, 0.9693], ["N", "2i", 0.0375, 0.9649, 0.2381], ["N", "2i", 0.1507, 0.8392, 0.4398], ["N", "2i", 0.2643, 0.2765, 0.1472], ["N", "2i", 0.4811, 0.9803, 0.7152], ["H", "2i", 0.0665, 0.2743, 0.3759], ["H", "2i", 0.1266, 0.5018, 0.4187], ["H", "2i", 0.0892, 0.6362, 0.9376], ["H", "2i", 0.2283, 0.7145, 0.8088], ["H", "2i", 0.2466, 0.2138, 0.6231], ["H", "2i", 0.2686, 0.4782, 0.8527], ["H", "2i", 0.3089, 0.9528, 0.0898], ["H", "2i", 0.4539, 0.7142, 0.4567], ["H", "2i", 0.4076, 0.1978, 0.0015]], "relaxed_in": "r²SCAN+rVV10", "starting_structure": "a measured one from the Crystallography Open Database"}, "ground_state": {"method": "r²SCAN+rVV10", "program": "dft", "energy_above_hull_meV_per_atom": 233, "magnetic_order": "ferromagnetic", "kind_of_order_is_decided_in_this_method": false}, "notes_on_the_results": {"notes": ["Every transition is moved up by 1.49 eV, which makes the least direct gap 4.50 eV, as in HSE06. The band gap in HSE06 is 4.36 eV, and without phonons nothing is absorbed between the two.", "The transition across r²SCAN+rVV10's least direct gap, at the zone-boundary point k = (−0.5, 0.5, 0.5), is weak: its Kane energy 2|p|²/m is 0.04 eV, as a mean over polarisations. The first transition at that point whose mean Kane energy is 1 eV or more lies 1.43 eV higher.", "Direct absorption that is under 1 per μm, but can still matter in a thick piece, begins at the least direct gap of 4.50 eV.", "Some polarisation reaches 1 per μm at 4.50 eV, and at 5.03 eV all of them do, a spread of 0.52 eV. The first polarisation lies at 34° from a and the last at 37° from c, 48° apart. In between, the strongest absorption falls back to 0.46 per μm, at 4.70 eV.", "Up to 11 eV, the mean ε₂, smoothed by 0.1 eV, has peaks of 4.0 at 7.2 eV, 3.3 at 8.0 eV and 2.5 at 8.5 eV.", "The remaining notes are on the crystal's structure and ground state.", "Its volume ends 8% smaller and its cell's c ends 7% shorter than in the measured structure from which it began. The calculation leaves out thermal and zero-point expansion.", "The magnetic order is undecided, since the lowest states are too close to rank with confidence. The spins lie 8.0 Å or more apart and hardly couple, so they would be paramagnetic at all but the lowest temperatures."]}, "run_times": {"this_property": ["HSE06 single point with band energies (47 atoms, 3×3×3 k-mesh, bands at 8 k-points, spin-polarised): 1.7 min on 32 vCPUs (Intel Xeon).", "r²SCAN+rVV10 single point with independent-particle optics (47 atoms, 120 k-points, 60-point k-mesh for the optics, 198 bands, k·p interpolation between the k-points, spin-polarised): 2.2 min on 16 vCPUs (Intel Xeon).", "r²SCAN+rVV10 single point with independent-particle optics (47 atoms, 120 k-points, 1 k-point for the optics, 71 empty bands, spin-polarised): 3.3 min on 16 vCPUs (Intel Xeon).", "Together these used 2.4 vCPU-hours."]}}